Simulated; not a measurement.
{"formula": "Ca3Zn4", "space_group": "Cmcm", "property": "electric field gradients and quadrupole couplings", "method": {"name": "r²SCAN", "program": "dft", "known_error": "In our tests on 74 crystals, 83 quadrupole couplings of various elements lay typically 10% from the measured ones, and within 25% four times in five, though small ones can be far off."}, "notes": ["The gradients are for atoms at rest. Vzz is the tensor's principal value of largest size. A coupling is the size of eQVzz/h, for the isotope's tabulated quadrupole moment Q (Stone, IAEA, INDC(NDS)-0833, 2021). A site's number counts its element's sites in the structure's order."], "caution": "Some of these results are doubtful; see the notes after them.", "structure": {"cell": {"a": 4.443, "b": 10.786, "c": 13.729}, "sites": [["Ca", "4c", 0, 0.0218, 0.25], ["Ca", "8f", 0, 0.2686, 0.6052], ["Zn", "4a", 0, 0, 0], ["Zn", "4c", 0, 0.3251, 0.25], ["Zn", "8f", 0, 0.4427, 0.0848]], "relaxed_in": "r²SCAN", "starting_structure": "a guess, made by putting other elements into another crystal's structure, and relaxing or resizing it with learned potentials"}, "values": {"sites": {"Ca1": {"Vzz_1e21_V_per_m2": -0.75, "asymmetry": 0.91, "isotope": "43Ca", "quadrupole_coupling_size_MHz": 0.739, "highest_NQR_line_MHz": 0.144}, "Ca2": {"Vzz_1e21_V_per_m2": -1.56, "asymmetry": 0.53, "isotope": "43Ca", "quadrupole_coupling_size_MHz": 1.54, "highest_NQR_line_MHz": 0.32}, "Zn1": {"Vzz_1e21_V_per_m2": -4.69, "asymmetry": 0.55, "Vzz_axis": "along a", "isotope": "67Zn", "quadrupole_coupling_size_MHz": 13.8, "highest_NQR_line_MHz": 3.94}, "Zn2": {"Vzz_1e21_V_per_m2": 2.5, "asymmetry": 0.71, "Vzz_axis": "along a", "isotope": "67Zn", "quadrupole_coupling_size_MHz": 7.36, "highest_NQR_line_MHz": 2.04}, "Zn3": {"Vzz_1e21_V_per_m2": 5.27, "asymmetry": 0.04, "Vzz_axis": "at 86° to its shortest bond (to Zn)", "isotope": "67Zn", "quadrupole_coupling_size_MHz": 15.5, "highest_NQR_line_MHz": 4.66}}}, "ground_state": {"method": "r²SCAN", "program": "dft", "energy_above_hull_meV_per_atom": 5, "magnetic_order": "none"}, "notes_on_the_results": {"notes": ["At Ca1 and Ca2, a coarser mesh of k-points may change the gradient by up to a quarter, or by 0.04 × 10²¹ V/m² where it is small.", "Where the asymmetry is near 1, Vzz's sign and axis say little.", "The remaining notes are on the crystal's structure and ground state.", "Learned potentials relaxed some other structures of this formula and put them higher, and DFT didn't calculate them, so one may still be lower."]}, "run_times": {"this_property": ["r²SCAN single point with electric field gradients, 2 runs (14 atoms): 7 s (288 k-points) and 24 s (648 k-points) on 16 vCPUs (AMD EPYC)."]}}